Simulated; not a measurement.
{"formula": "CdS", "space_group": "P6_3mc", "property": "the electronic and static permittivities, Born charges and optical vibrations at Γ", "method": {"name": "a repeat of the dielectric response, starting from the crystal as relaxed in r²SCAN+rVV10", "program": "VASP 6.6.1", "run_in": "r²SCAN+rVV10", "the_first_calculation_was_run_in": "r²SCAN+rVV10", "as_run": ["VASP calculated the response to a field from finite fields, and the vibrations at Γ from displacements in r²SCAN+rVV10, for the crystal as our DFT code relaxed it."], "by_quantity": ["birefringence: r²SCAN+rVV10, of the electrons alone, at long wavelengths; in size", "refractive index: r²SCAN+rVV10, of the electrons alone, at long wavelengths"], "the_first_calculation_in_general": "Perturbation theory gives the electronic permittivity and, except in most magnets, the Born charges. Where it can't take the ground state's functional, another stands in. Harmonic vibrations give the ions' part. Against measurements, r²SCAN's electronic permittivity was typically 5% off (HSE06's 2%), at worst 31% high or 66% low, and the top frequency 3%. Across 120 crystals, r²SCAN's static permittivity was typically 4% off below 20, and 21% above. Our DFT code gives the electrons' response and force constants. A repeat uses VASP. Our own scripts take slopes where runs give only forces or Berry phases, impose symmetry and sum rules, find the modes, and apply Gonze and Lee's formulas.", "caveats": ["VASP's response to a field is on a fixed k-mesh, and unlike our DFT code's has no test of its own error."]}, "notes": ["VASP calculated the response to a field from finite fields, and the vibrations at Γ from displacements in r²SCAN+rVV10, for the crystal as our DFT code relaxed it.", "VASP's response to a field is on a fixed k-mesh, and unlike our DFT code's has no test of its own error. We set its finite fields up to 2.5 times as strong as those from which VASP warns of tunnelling."], "values": {"electronic_permittivity": 5.42, "static_permittivity": 8.8, "refractive_index": 2.329, "birefringence": 0.017, "lowest_optical_vibration_at_Γ_in_cm⁻¹": 40, "highest_vibration_at_Γ_without_the_longitudinal_shift_in_cm⁻¹": 299, "highest_vibration_at_Γ_with_the_longitudinal_shift_in_cm⁻¹": 299}, "structure": {"cell": {"a": 4.146, "c": 6.731}, "sites": [["Cd", "2b", "1/3", "2/3", 0], ["S", "2b", "1/3", "2/3", 0.3773]], "relaxed_in": "r²SCAN+rVV10", "starting_structure": "a measured one from the Crystallography Open Database"}, "notes_on_the_results": {"notes": ["Electronic permittivity ε∞, with the ions held: 5.40 in the plane of a and b and 5.48 along c, with a mean of 5.42. Well below the gap and above the vibrations, the mean gives a refractive index of 2.329, and the birefringence is 0.017, with the higher index for a field along c.", "Born charges in e, as means over directions: Cd +2.16, S −2.16. For a shift and a field along c they are +2.21 and −2.21.", "Static permittivity, with the ions free and the cell held: 8.59 in the plane of a and b and 9.18 along c, with a mean of 8.79. Of the 3.36 that the ions add to the mean, 2.13 comes from the vibration at 237 cm⁻¹ (kinetic energy 78% S and 22% Cd) and 1.24 from that at 228 cm⁻¹ (78% S and 22% Cd). The polar vibrations' mean frequency, weighted by what each adds and taken over inverse squares, is 233 cm⁻¹.", "Optical vibrations at Γ, without the longitudinal shift, in cm⁻¹: 40 (×2), 134, 228*, 237* (×2), 251 (×2), 299. Those marked * are infrared-active. The lowest one's kinetic energy is 83% Cd and 17% S, and the highest one's 97% S. With the field that a long polar wave brings, the polar vibrations reach 298 cm⁻¹ at most, so the highest frequency is still the 299 of one that isn't polar."]}, "run_times": {"this_calculation": ["VASP, r²SCAN+rVV10 finite-field permittivity and Born charges with their ground state (4 atoms, 196 k-points): 28 min on 16 vCPUs (AMD EPYC).", "VASP, r²SCAN+rVV10 forces in one displaced cell for Γ phonons, 4 runs (4 atoms, 196 k-points): 55 to 72 s each on 16 vCPUs, summing to 4.2 min.", "Together these used 8.5 vCPU-hours."]}}